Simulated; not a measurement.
{"formula": "Ca2Al3Si4", "space_group": "Cmc2_1", "property": "surface energy and work function", "of": {"face": "(0 0 1)", "terminations": ["half a plane of Ca, with Al at 0.74 Å beneath it as cut", "half a plane of Ca, with 2 Si at 0.99 Å beneath it as cut"]}, "method": {"name": "r²SCAN on a slab", "program": "dft", "known_error": "In our r²SCAN tests, work functions were 0.2 eV too low on average and up to 0.7 (37 faces of 16 crystals), and five elements' mean surface energies within 21% of measurement; compounds' are untested."}, "notes": ["The surface stress is rough: in our test on one face of a metal, it went from 0.8 to 1.9 N/m with the mesh and the thickness.", "The cut leaves half of one plane on each side, and a face that ends in a whole plane can have very different values.", "The cut breaks 16.5 Ca–Si (3.13 to 3.26 Å), 14.1 Al–Si (2.59 to 2.69 Å), 10.6 Ca–Al (3.11 to 3.43 Å) and 3.5 Ca–Ca (3.48 to 3.80 Å) bonds per nm², for the two new faces together.", "The slab's two sides differ, so its energy and stress are their means, and any pair of numbers is in the order of the terminations.", "The slab is bare and stoichiometric. A learned potential (PET-OMat) chose its cut and starting positions, from which r²SCAN relaxed it, with its middle held. A reconstruction may have been missed, and no other thickness was tried."], "values": {"mean_surface_energy_J_per_m2": 0.79, "work_function_eV": [3.47, 3.44], "mean_tensile_surface_stress_averaged_over_directions_N_per_m": 1.2, "outer_atoms_move_out_from_slab_middle_A": [{"Ca": -0.24}, {"Ca": -0.1}]}, "structure": {"cell": {"a": 5.743, "b": 14.795, "c": 7.904}, "sites": [["Ca", "4a", 0, 0.1386, 0], ["Ca", "4a", 0, 0.352, 0.1853], ["Al", "4a", 0, 0.0701, 0.592], ["Al", "4a", 0, 0.2556, 0.5592], ["Al", "4a", 0, 0.4462, 0.5367], ["Si", "8b", 0.2155, 0.3119, 0.8295], ["Si", "8b", 0.2327, 0.0244, 0.3105]], "relaxed_in": "r²SCAN", "starting_structure": "a measured one from the Crystallography Open Database", "slab": {"atoms": 72, "thickness_A": 15.8, "surface_cell": {"a": 7.94, "b": 11.35, "gamma": 109.4}}}, "ground_state": {"method": "r²SCAN", "program": "dft", "energy_above_hull_meV_per_atom": 194, "magnetic_order": "none"}, "notes_on_the_results": {"notes": ["Another cut of this face gives 0.79 J/m², as the mean of its two sides."]}, "run_times": {"this_property": ["The learned potential PET-OMat, first guess at the structure, which DFT may not use (18 atoms): 10 s on 4 vCPUs (AMD EPYC).", "The learned potential PET-OMat, screening and relaxations of candidate slabs, 3 runs (at most 112 atoms): from 2.0 min (1 face) to 6.2 min (13 faces) on 16 vCPUs (AMD EPYC), summing to 11 min.", "r²SCAN relaxation in a fixed cell, 6 runs (cell with vacuum): from 26 s (36 atoms, 35 k-points, 7 steps) to 3.2 min (90 atoms, 12 k-points, 7 steps) on 16 vCPUs (AMD EPYC), summing to 9.8 min.", "r²SCAN single point, 10 runs: from 28 s (18 atoms, 900 k-points) to 2.6 min (90 atoms, 24 k-points, cell with vacuum) on 16 vCPUs (AMD EPYC), summing to 13 min.", "Together these used 9.0 vCPU-hours.", "These runs were for 6 cuts of its faces together."]}}